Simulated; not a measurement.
{"formula": "Ca2Ru2SnSi", "space_group": "P4mm", "property": "optical response and colour of a metal", "method": {"name": "r²SCAN", "program": "dft", "known_error": "In our tests on 21 metals, its reflectance near 633 nm missed the measured one by 4 percentage points in the median, but by 19 to 28 in copper, TiN and AuAl₂, and in an earlier test by 38 in VN."}, "notes": ["The spectrum is that of independent particles, without local fields or spin–orbit coupling. The free electrons' damping isn't calculated, but taken as 0.1 eV. The transitions between bands are smeared by 0.1 eV, and their lifetimes, which would smooth peaks and dips, are left out.", "A reflectance is a flat surface's at normal incidence, and the colour is that of its mirror reflection in daylight. They and ε are means over polarisations. The film is free-standing and has that mean ε, and the sunlight is AM1.5G. The sphere is far smaller than the wavelength, and a value for a range is a mean over photon energy. The dip is the lowest clear local minimum from 390 to 750 nm, and its place is only rough.", "The lowest plasmon is taken as the first energy at which ε₁ rises through zero with an ε₂ under 2, or under 5 if that zero is sharp. The strongest peak of energy loss can lie far higher. Over 8 eV ε₁ often grazes zero, so the plasmon can be many eV wide, and another zero could have counted. Its energy hasn't been tested against measurement."], "values": {"unscreened_plasma_energy_of_free_electrons_eV": 1.92, "least_unscreened_plasma_energy_over_polarisations_eV": 1.11, "polarisation_of_plasmon_and_onset": "across c", "lowest_plasmon_eV": 15.46, "interband_onset_eV": null, "reflectance_percent": {"450 nm": 40, "550 nm": 45, "633 nm": 45, "650 nm": 45}, "permittivity_at_633_nm": {"ε1": 5.0, "ε2": 15}, "dip_in_reflectance": {"wavelength_nm": 490, "reflectance_percent": 36}, "interband_ε2": {"0.5 eV": 8.2, "0.75 eV": 22, "1 eV": 37, "1.25 eV": 16, "1.5 eV": 18, "2 eV": 15, "3 eV": 12, "5 eV": 6.8}, "colour_CIELAB": {"L*": 72, "a*": 2, "b*": 6, "C*": 6}, "sunlight_absorbed_by_an_opaque_piece_percent": 53, "daylight_through_a_10_nm_film_percent": 32, "width_of_hyperbolic_range_eV": 0.0, "absorption_of_a_small_sphere_in_water_um2_per_um3": {"400 to 700 nm": 16, "700 to 1350 nm": 5.9}, "mean_interband_ε2_from_800_to_2500_nm": 21}, "structure": {"cell": {"a": 4.389, "c": 6.844}, "sites": [["Ca", "1a", 0, 0, 0], ["Ca", "1b", 0.5, 0.5, 0.3836], ["Ru", "2c", 0.5, 0, 0.7084], ["Sn", "1a", 0, 0, 0.4899], ["Si", "1b", 0.5, 0.5, 0.8489]], "relaxed_in": "r²SCAN", "starting_structure": "a calculated one from the Open Quantum Materials Database"}, "ground_state": {"method": "r²SCAN", "program": "dft", "energy_above_hull_meV_per_atom": 70, "magnetic_order": "none"}, "notes_on_the_results": {"notes": ["The free electrons' plasma energy is 1.92 eV (2.2 across c and 1.1 along c). The plasmon is given for light polarised across c, where the crystal conducts best. That polarisation's ε₁ first rises through zero at 0.38 eV, but with an ε₂ of 19 that is too damped to count as a plasmon. The lowest zero that is sharp, or has little loss, is the plasmon at 15.46 eV.", "Up to 8 eV, the mean ε₂ of the transitions between bands has a local peak of 36 at 1.0 eV. For light polarised across c, the ε₂ of the transitions between bands is already over 1 at 0.3 eV, the lowest energy that is looked at, so no onset is given. A clear window, in which it stays under 1 just above the plasmon, is looked for only where the plasmon lies under 5 eV.", "At 633 nm, depending on the polarisation, it reflects 46% across c and 42% along c, a contrast of 4 points.", "Between 0.5 and 5 eV, a small sphere of it in water absorbs with its most prominent peak at 2.40 eV, where its cross-section for each volume is 19 μm² per μm³ and ε is 1.8 + 5.2i for the polarisation that absorbs most. By 5 eV that cross-section has risen further, to 64. The sphere's plasmon needs ε₁ near −3.5 and a small ε₂.", "From 2.97 eV to 4.24 eV, ε₁ is negative for one polarisation and positive for another, and that is the widest of several such stretches. But to count as hyperbolic it has to be larger in size than ε₂ in both, and no such range is 0.05 eV wide. Within that stretch it comes nearest at 3.60 eV, where ε is −2.7 + 7.9i across c and 5.7 + 7.9i along c."]}, "run_times": {"this_property": ["r²SCAN single point with independent-particle optics (6 atoms, 490 k-points, 245-point k-mesh for the optics, 95 bands, k·p interpolation between the k-points): 61 s on 4 vCPUs (AMD EPYC)."]}}